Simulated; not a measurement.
{"formula": "C14H22Cu3O16S2", "space_group": "P-1", "property": "orbital make-up of the electronic states", "method": {"name": "r²SCAN+rVV10, with Löwdin's projections of the states", "program": "our DFT code", "known_error": "In our tests on 61 crystals, our DFT code and VASP agreed within 0.05 eV on a centre and 1 point on a share nine times in ten, but another choice of orbitals often changes a share by 10 to 60% of itself, and typically moves a centre by 0.1 eV, or by 0.3 for an early metal's d and 0.7 for a metal's p."}, "notes": ["Our DFT code projects the states on free atoms' orbitals, made orthogonal by Löwdin's method, and our own script averages over energy, so counts and shares are approximate.", "A shell's centre is the mean energy of the middle 80% of its filled states, over all its element's atoms, and its marks are the means around their 10% and 90% points. Its count includes its share of the bonds, so a formally empty shell has one too.", "Energies are from the valence-band top, and states are counted down to −12 eV. A shell may have gaps between its marks, so its centre is a mean and needn't be a level. Weight in a distant band can pull a mark far out, and the centre too.", "The shares of the highest filled and the lowest empty state are means over any states that are degenerate with them. Those within 0.3 eV can differ, since a flatter band nearby can outweigh that state.", "The rest of the states lies in shells that aren't named, such as most elements' outer s, or in no orbital, as between the atoms. Most metals' empty p shells aren't projected on, so their neighbours' counts and shares take in part of that weight.", "The remaining notes are on the crystal's structure and ground state.", "r²SCAN binds monovalent Cu in oxides too weakly against divalent Cu and the metal, by about 0.1 eV for each Cu atom in our test against measurement. So it makes Cu₂O unstable against CuO and Cu, though the real one is stable.", "Without a U, the gap in r²SCAN+rVV10 of a compound with moments on an open d shell can be several times too narrow.", "r²SCAN+rVV10 can choose the wrong magnetic order, or give one to a crystal that really has none."], "caution": "Some of these results are doubtful; see the notes after them.", "values": {"filled_shells": {"Cu 3d": {"electrons_per_atom": 9.2, "centre_eV": -2.09, "lower_mark_eV": -4.8, "upper_mark_eV": -0.7}, "H 1s": {"electrons_per_atom": 0.5, "centre_eV": -6.49, "lower_mark_eV": -9.4, "upper_mark_eV": -3.9}, "C 2p": {"electrons_per_atom": 2.7, "centre_eV": -5.24, "lower_mark_eV": -9.3, "upper_mark_eV": -1.7}, "O 2p": {"electrons_per_atom": 4.9, "centre_eV": -4.52, "lower_mark_eV": -8.4, "upper_mark_eV": -1.8}, "S 3p": {"electrons_per_atom": 1.4, "centre_eV": -7.43, "lower_mark_eV": -10.2, "upper_mark_eV": -5.1}}, "shares_within_0.3_eV_of_the_valence_band_top_percent": {"Cu 3d": 66, "O 2p": 29, "C 2p": 1, "the rest": 4}, "shares_within_0.3_eV_of_the_conduction_band_bottom_percent": {"Cu 3d": 65, "O 2p": 28, "C 2p": 1, "H 1s": 1, "the rest": 5}, "shares_of_the_highest_filled_state_percent": {"Cu 3d": 70, "O 2p": 25, "C 2p": 1, "the rest": 4}, "shares_of_the_lowest_empty_state_percent": {"Cu 3d": 65, "O 2p": 28, "C 2p": 1, "H 1s": 1, "the rest": 5}}, "structure": {"cell": {"a": 5.564, "b": 8.831, "c": 11.971, "alpha": 86.23, "beta": 75.62, "gamma": 78.02}, "sites": [["Cu", "1a", 0, 0, 0], ["Cu", "2i", 0.4456, 0.0932, 0.1069], ["H", "2i", 0.0353, 0.9978, 0.3677], ["H", "2i", 0.0476, 0.3172, 0.1681], ["H", "2i", 0.0915, 0.2335, 0.5021], ["H", "2i", 0.1119, 0.2777, 0.7026], ["H", "2i", 0.1497, 0.8131, 0.6287], ["H", "2i", 0.2473, 0.6902, 0.9556], ["H", "2i", 0.299, 0.9664, 0.5647], ["H", "2i", 0.2839, 0.7037, 0.0804], ["H", "2i", 0.2895, 0.182, 0.9271], ["H", "2i", 0.2918, 0.384, 0.1617], ["H", "2i", 0.3292, 0.3623, 0.3396], ["C", "2i", 0.1512, 0.9358, 0.6356], ["C", "2i", 0.206, 0.954, 0.7503], ["C", "2i", 0.2079, 0.3107, 0.5171], ["C", "2i", 0.2205, 0.3339, 0.6302], ["C", "2i", 0.3406, 0.3846, 0.4255], ["C", "2i", 0.3686, 0.4313, 0.6495], ["C", "2i", 0.4917, 0.4876, 0.4426], ["O", "2i", 0.0168, 0.9786, 0.8359], ["O", "2i", 0.2128, 0.3582, 0.8655], ["O", "2i", 0.2266, 0.2886, 0.1712], ["O", "2i", 0.2618, 0.6236, 0.8174], ["O", "2i", 0.2697, 0.7616, 0.0092], ["O", "2i", 0.3104, 0.084, 0.9712], ["O", "2i", 0.3657, 0.5768, 0.1954], ["O", "2i", 0.4349, 0.9389, 0.7537], ["S", "2i", 0.3704, 0.4579, 0.7948]], "relaxed_in": "r²SCAN+rVV10", "starting_structure": "a measured one from the Crystallography Open Database"}, "ground_state": {"method": "r²SCAN+rVV10", "program": "our DFT code", "energy_above_hull_meV_per_atom": 164, "magnetic_order": "antiferromagnetic"}, "notes_on_the_results": {"notes": ["What a shell has below the lowest energy that is counted, as in the 2s bands of N, O and F, is left out, so its count can be short. That limit may run through a band here, so the marks and centres of S 3p may depend on it."]}, "run_times": {"this_property": ["Our DFT code, r²SCAN+rVV10 single point with density of states (114 atoms, 3×3×3 k-mesh, 210-point k-mesh for the density of states, spin-polarised): 11 min on 16 vCPUs (AMD EPYC)."]}}